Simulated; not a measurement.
{"formula": "Ti5SiSb2", "space_group": "I4/mcm", "property": "relaxed structure and formation energy", "method": {"name": "r²SCAN", "program": "dft", "known_error": "On compounds other than oxides and halides in our tests, it missed measured formation enthalpies by 0.06 eV per atom and volumes by 1.6% on average. Its competing phases and elements may have used any of our builds. Put on one zero, their energies agreed within 0.13 meV per atom in nine of ten, but about one magnetic run in fifty ended in another state."}, "notes": ["A learned potential took the relaxation's first steps, and DFT finished it. No distortion of lower symmetry was looked for, except any that an order of spins or orbitals brings, so the crystal may be unstable against one.", "The values with spin–orbit coupling rest on a further run, with no atom moved. All the others leave it out.", "The hull is built from a list of measured and predicted phases of these elements, in the same method. Most of those were relaxed by a learned potential and then loosely by DFT, which in a few left the potential's cell as it was.", "In our tests the cohesive energies of 22 transition metals missed by 0.4 eV per atom on average, and a compound carries its elements' errors in proportion.", "The states at the Fermi level are averaged over about 0.1 eV.", "A label such as Ti1 counts that element's sites, in the structure's order.", "The formation energy is relative to ω-Ti (lower in r²SCAN than its usual form), diamond Si and rhombohedral Sb.", "Our list of phases has no other structure of this formula, so none was compared.", "The relaxed crystal is itself among the listed phases, one from the Materials Project."], "structure": {"cell": {"a": 10.409, "c": 5.1}, "sites": [["Ti", "4b", 0, 0.5, 0.25], ["Ti", "16k", 0.073, 0.2088, 0], ["Si", "4a", 0, 0, 0.25], ["Sb", "8h", 0.1638, 0.6638, 0]], "relaxed_in": "r²SCAN", "before_relaxation": {"source": "a calculated one from the Materials Project", "space_group": "I4/mcm", "cell": {"a": 10.415, "c": 5.103}, "sites": [["Ti", "4b", 0, 0.5, 0.25], ["Ti", "16k", 0.0727, 0.2091, 0], ["Si", "4a", 0, 0, 0.25], ["Sb", "8h", 0.1642, 0.6642, 0]]}}, "values": {"formation_energy_eV_per_atom": -0.698, "energy_above_hull_meV_per_atom": 0, "cohesive_energy_eV_per_atom": 4.85, "band_gap_eV": 0.0, "states_at_fermi_level_per_eV_per_atom": 0.79, "unenhanced_sommerfeld_coefficient_mJ_per_K2_per_mol_of_atoms": 1.87, "density_g_per_cm3": 6.14, "volume_Å3_per_atom": 17.27, "magnetic_order": "none", "formation_energy_with_spin_orbit_eV_per_atom": -0.697, "band_gap_with_spin_orbit_eV": 0.0, "states_at_fermi_level_with_spin_orbit_per_eV_per_atom": 0.8, "dimensions_of_bonding": 3, "is_polar": false, "nearest_neighbours_Å": {"Si–Si": 2.55, "Ti–Ti": 2.55, "Ti–Si": 2.63, "Ti–Sb": 2.73}, "neighbours": {"Ti1": "10 Ti (2 at 2.55 and 8 at 3.37 Å) and 4 Sb at 2.73 Å", "Ti2": "2 Si at 2.63 Å, 4 Sb (1 at 2.78, 1 at 2.80 and 2 at 3.03 Å) and 9 Ti at 2.97 to 3.37 Å", "Si": "2 Si at 2.55 Å and 8 Ti at 2.63 Å", "Sb": "10 Ti at 2.73 to 3.03 Å"}, "shortest_distances_of_other_pairs_Å": {"Sb–Sb": 3.6}, "lowest_mixture_of_other_formulas": [{"formula": "Ti6SiSb2", "space_group": "P-62m", "share_of_atoms": 0.562, "formation_energy_eV_per_atom": -0.644, "structure_is_from": "OQMD"}, {"formula": "Ti4SiSb2", "space_group": "I4/mcm", "share_of_atoms": 0.438, "formation_energy_eV_per_atom": -0.686, "structure_is_from": "our own calculations"}], "energy_above_that_mixture_meV_per_atom": -35}, "notes_on_the_results": {"notes": ["No lower state came from starting with parallel or opposed spins. The relaxation ended with a net 0.10 μB in its cell of 16 atoms, which counts as only a trace, so the final run had no spin."]}, "run_times": {"relaxation_and_ground_state": ["The learned potential PET-MAD, first guess at the structure, which DFT may not use (16 atoms): 13 s on 4 vCPUs (AMD EPYC).", "r²SCAN single point, 11 runs: from 18 s to 46 s (both of those: 16 atoms, 160 k-points, spin-polarised, light settings) on 4 vCPUs, summing to 5.4 min.", "r²SCAN relaxation, 2 runs (16 atoms, 160 k-points, spin-polarised, 5 steps): 54 to 64 s each on 4 vCPUs (Intel Xeon 6975P-C).", "r²SCAN single point with band energies (16 atoms, 160 k-points, bands at 129 k-points): 44 s on 4 vCPUs (AMD EPYC).", "r²SCAN single point with density of states (16 atoms, 81 k-points, 648-point k-mesh for the density of states): 44 s on 4 vCPUs (Intel Xeon Platinum 8488C).", "r²SCAN+SOC single point with density of states (16 atoms, 81 k-points, 648-point k-mesh for the density of states): 58 s on 4 vCPUs (Intel Xeon 6975P-C).", "Together these used 40 vCPU-minutes."]}}